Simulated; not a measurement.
{"material": "AuIn₂ on diamond(111)", "family": "contacts to diamond", "design": {"semiconductor": "diamond", "face": "(111)", "contact": "AuIn2", "termination": null}, "name": "AuIn₂ on diamond(111)", "semiconductor": "diamond", "semiconductor_face": "(111)", "contact": "AuIn2", "contact_structure": "relaxed from COD 9009001", "contact_space_group": "Fm-3m", "spin": "none, so any magnetic order is left out", "terminating_element": null, "segregated_element": null, "method": "Periodic cells of alternating semiconductor and contact, each with two interfaces and its own orientation of the contact, which takes the strain. The learned potential PET-MAD chose each cell's endings and arrangement. Our DFT code then relaxed all but the semiconductor's middle in r²SCAN (PAW, 480 eV). A barrier joins r²SCAN's Fermi level to the bulk's HSE06 band edges through the electrostatic potential in that middle, with spin–orbit coupling in the valence edge. It and the interface energy are means of the cell's two interfaces. The interface energy is against the bulk semiconductor and the strained contact, whose strain energy is the learned potential's, at the chemical potentials given, which are in the middle of any range that is left free, and against the pure element for any added atoms. That with no reservoir has each cell at the potentials that favour it least, of those that the two crystals allow. A relaxation has settled once its forces are under 0.12 eV/Å and the next step promises under 0.03 eV, or once they are under 0.35 eV/Å and two steps have gained under 0.03 eV.", "check_against_measurements": {"summary": "This method failed its comparison with measurements on such contacts. Against published hole barriers of 38 contacts on bare or terminated diamond, it was 0.62 eV off (root mean square), and 0.31 eV too high on average. The difference between two contacts or terminations was 0.66 eV off, which ties with the 0.67 eV of predicting none. Compounds and interface energies are unchecked. That comparison came before terminated faces were made to keep their order, and a rerun of most of those cases was no better. The calculated gap is 5.30 eV, against a measured 5.47 (as quoted by Baumann and Nemanich, Journal of Applied Physics 83, 2072, 1998). So these values are this method's, and aren't known to be a real contact's.", "properties": {}}, "notes": ["with one cell, the barrier is that of the arrangement found, and another search could give a different one", "every interface is clean and at 0 K; the search lets the outer 3 to 4 Å of each crystal mix, which for a reactive metal can take up most or all of the contact, as that may be only 11 Å thick", "the search is short and can miss the lowest arrangement, and the barriers have no image lowering or band bending", "the k-mesh is shifted to leave out the zone's centre, so states at a band's very edge aren't sampled; a negative barrier means that the Fermi level lies in the band, and its size is rough", "VASP supplied the band edges' small steps from the k-mesh to the true extrema, and the spin–orbit shift"], "electron_barrier_eV": 4.09, "hole_barrier_eV": 1.2, "hse06_band_gap_eV": 5.3, "interface_energy_J_per_m2": 4.03, "interface_energy_with_no_reservoir_J_per_m2": 4.15, "values_are": "means over the cells", "cells_without_a_result": 0, "barrier_standard_error_eV": 0.14, "barrier_standard_error_is": "from the 0.14 eV by which such a contact's cells usually scatter", "chemical_potentials_against_the_elements_eV": {"C": 0.0, "Au": -0.47, "In": -0.23}, "cells": [{"contact_face": "(111)", "contact_strains_percent": [-6.2, -6.2], "area_angstrom2": 32.9, "formula": "C120Au6In14", "electron_barrier_eV": 4.09, "hole_barrier_eV": 1.2, "interface_energy_J_per_m2": 4.03, "rough_electron_barriers_at_the_semiconductors_upper_and_lower_faces_from_the_field_in_its_middle_eV": [3.99, 4.2], "k_mesh": [6, 4, 1], "largest_force_eV_per_angstrom": 0.305, "relaxation_settled": true, "thickest_mixed_layer_angstrom": 0.0, "contact_atoms": 20, "contact_atoms_over_3.6_angstrom_from_the_semiconductors": 14, "structure_from_the_learned_potential": {"lattice_angstrom": [[0.0, 4.361, 0.0], [-7.553, 0.0, 0.0], [-2.561, 1.669, 35.373]], "species": ["Au", "Au", "In", "In", "In", "C", "C", "C", "C", "C", "C", "C", "C", "C", "C", "C", "C", "C", "C", "C", "C", "C", "C", "C", "C", "C", "C", "C", "C", "C", "C", "C", "C", "C", "C", "C", "C", "C", "C", "C", "C", "C", "C", "C", "C", "C", "C", "C", "C", "C", "C", "C", "C", "C", "C", "C", "C", "C", "C", "C", "C", "C", "C", "C", "C", "C", "C", "C", "C", "C", "C", "C", "C", "C", "C", "C", "C", "C", "C", "C", "C", "C", "C", "C", "C", "C", "C", "C", "C", "C", "C", "C", "C", "C", "C", "C", "C", "C", "C", "C", "C", "C", "C", "C", "C", "C", "C", "C", "C", "C", "C", "C", "C", "C", "C", "C", "C", "C", "C", "C", "C", "C", "C", "C", "C", "In", "In", "In", "Au", "Au", "In", "In", "In", "In", "Au", "Au", "In", "In", "In", "In"], "cartesian_positions_angstrom": [[-7.463, 3.611, -12.301], [-3.577, 0.7, -12.628], [-2.174, 3.813, -10.574], [-5.108, 4.13, -10.491], [-7.494, 1.576, -10.456], [-2.516, 2.921, -8.494], [-3.788, 0.714, -8.494], [-5.034, 2.924, -8.477], [-1.247, 0.715, -8.471], [-6.304, 0.726, -8.456], [-0.002, 2.885, -8.45], [-2.524, 1.452, -8.083], [-5.037, 1.46, -8.049], [-1.255, 3.622, -7.996], [-3.773, 3.638, -8.003], [-6.304, 3.626, -8.002], [-7.554, 1.445, -7.949], [-2.52, 1.456, -6.438], [-5.039, 1.457, -6.43], [-3.777, 3.633, -6.424], [-1.257, 3.636, -6.414], [-6.298, 3.634, -6.416], [-0.003, 1.446, -6.4], [-2.521, 0.004, -5.923], [-3.78, 2.176, -5.925], [-5.037, 0.001, -5.918], [-1.264, 2.179, -5.919], [-6.293, 2.18, -5.915], [-7.555, 4.357, -5.902], [-2.519, 0.004, -4.368], [-3.775, 2.177, -4.368], [-5.035, 0.001, -4.365], [-1.264, 2.179, -4.369], [-6.294, 2.178, -4.367], [-0.001, 4.358, -4.357], [-3.777, 0.726, -3.857], [-5.035, 2.904, -3.858], [-1.263, 0.726, -3.853], [-2.519, 2.908, -3.858], [-6.293, 0.725, -3.851], [-7.554, 2.904, -3.852], [-3.777, 0.727, -2.313], [-5.036, 2.907, -2.313], [-1.259, 0.727, -2.313], [-2.518, 2.907, -2.313], [-6.294, 0.727, -2.313], [-7.553, 2.907, -2.313], [-2.518, 1.454, -1.799], [-3.777, 3.634, -1.799], [0.0, 1.454, -1.799], [-1.259, 3.634, -1.799], [-5.036, 1.454, -1.799], [-6.294, 3.634, -1.799], [-2.518, 1.454, -0.257], [-3.777, 3.634, -0.257], [0.0, 1.454, -0.257], [-1.259, 3.634, -0.257], [-5.036, 1.454, -0.257], [-6.294, 3.634, -0.257], [-1.259, 2.18, 0.257], [-2.518, 4.361, 0.257], [-6.294, 2.18, 0.257], [0.0, 4.361, 0.257], [-3.777, 2.18, 0.257], [-5.036, 4.361, 0.257], [-1.259, 2.18, 1.799], [-2.518, 4.361, 1.799], [-6.294, 2.18, 1.799], [0.0, 4.361, 1.799], [-3.777, 2.18, 1.799], [-5.036, 4.361, 1.799], [0.0, 2.907, 2.313], [-1.259, 0.727, 2.313], [-5.036, 2.907, 2.313], [-6.294, 0.727, 2.313], [-2.518, 2.907, 2.313], [-3.777, 0.727, 2.313], [0.001, 2.905, 3.854], [-1.259, 0.727, 3.853], [-5.036, 2.908, 3.852], [-6.292, 0.727, 3.853], [-2.514, 2.906, 3.851], [-3.775, 0.725, 3.852], [-2.518, 1.454, 4.364], [-3.774, 3.632, 4.362], [-1.258, 3.634, 4.362], [0.001, 1.451, 4.363], [-5.032, 1.454, 4.362], [-6.294, 3.636, 4.364], [-2.516, 1.454, 5.904], [-5.032, 1.456, 5.905], [-3.777, 3.633, 5.907], [-0.001, 1.448, 5.906], [-6.293, 3.635, 5.909], [-1.256, 3.634, 5.905], [-5.034, 0.003, 6.419], [-3.772, 2.178, 6.42], [-1.256, 2.181, 6.416], [-6.298, 2.178, 6.416], [-2.517, 0.003, 6.416], [0.0, -0.004, 6.421], [-3.777, 2.174, 7.962], [-1.255, 2.18, 7.966], [-6.291, 2.181, 7.963], [-2.519, 0.005, 7.967], [-5.032, 0.003, 7.968], [0.002, -0.008, 7.97], [-2.52, 2.908, 8.452], [-5.032, 2.91, 8.458], [-1.255, 0.725, 8.478], [-3.779, 0.728, 8.48], [-6.292, 0.728, 8.477], [0.005, 2.901, 8.481], [-5.031, 2.91, 10.019], [-2.517, 2.91, 9.999], [-1.264, 0.728, 10.066], [-6.286, 0.726, 10.074], [0.003, 2.901, 10.09], [-3.771, 0.729, 10.128], [-5.035, 1.47, 10.528], [-3.768, 3.618, 10.506], [-6.285, 3.629, 10.528], [-2.506, 1.475, 10.504], [-1.266, 3.633, 10.505], [-0.003, 1.436, 10.529], [-5.271, 2.693, 12.574], [-2.306, 2.732, 12.5], [0.037, 0.481, 12.644], [-5.267, 0.519, 14.489], [-2.362, 0.548, 14.278], [-3.608, 2.728, 15.619], [-0.134, 0.481, 15.837], [-1.089, 2.647, 17.634], [-5.11, 0.611, 17.464], [0.063, 0.431, 19.008], [-3.727, 2.84, 18.538], [-2.556, 0.706, 19.852], [-6.119, 2.586, 19.941], [-0.077, 0.174, 21.884], [-3.647, 3.045, 21.756]]}, "structure_relaxed_in_r2scan": {"lattice_angstrom": [[0.0, 4.361, 0.0], [-7.553, 0.0, 0.0], [-2.54, 1.694, 35.295]], "species": ["Au", "Au", "In", "In", "In", "C", "C", "C", "C", "C", "C", "C", "C", "C", "C", "C", "C", "C", "C", "C", "C", "C", "C", "C", "C", "C", "C", "C", "C", "C", "C", "C", "C", "C", "C", "C", "C", "C", "C", "C", "C", "C", "C", "C", "C", "C", "C", "C", "C", "C", "C", "C", "C", "C", "C", "C", "C", "C", "C", "C", "C", "C", "C", "C", "C", "C", "C", "C", "C", "C", "C", "C", "C", "C", "C", "C", "C", "C", "C", "C", "C", "C", "C", "C", "C", "C", "C", "C", "C", "C", "C", "C", "C", "C", "C", "C", "C", "C", "C", "C", "C", "C", "C", "C", "C", "C", "C", "C", "C", "C", "C", "C", "C", "C", "C", "C", "C", "C", "C", "C", "C", "C", "C", "C", "C", "In", "In", "In", "Au", "Au", "In", "In", "In", "In", "Au", "Au", "In", "In", "In", "In"], "cartesian_positions_angstrom": [[-7.503, 3.548, -12.449], [-3.611, 0.575, -12.669], [-2.089, 3.88, -10.564], [-5.043, 4.067, -10.49], [-7.367, 1.678, -10.442], [-2.508, 2.917, -8.472], [-3.793, 0.715, -8.467], [-5.041, 2.922, -8.472], [-1.248, 0.716, -8.462], [-6.305, 0.726, -8.428], [0.0, 2.885, -8.431], [-2.526, 1.45, -8.075], [-5.038, 1.461, -8.039], [-1.25, 3.625, -7.984], [-3.772, 3.633, -8.003], [-6.304, 3.628, -7.99], [-7.558, 1.444, -7.944], [-2.522, 1.457, -6.439], [-5.034, 1.453, -6.428], [-3.773, 3.637, -6.431], [-1.256, 3.628, -6.413], [-6.298, 3.629, -6.412], [-0.002, 1.442, -6.398], [-2.515, 0.002, -5.927], [-3.778, 2.187, -5.932], [-5.034, -0.002, -5.922], [-1.262, 2.174, -5.914], [-6.291, 2.174, -5.91], [-7.554, 4.355, -5.899], [-2.523, 0.002, -4.374], [-3.775, 2.181, -4.375], [-5.03, 0.002, -4.371], [-1.263, 2.178, -4.365], [-6.294, 2.176, -4.365], [-0.0, 4.354, -4.36], [-3.775, 0.731, -3.857], [-5.036, 2.908, -3.86], [-1.262, 0.722, -3.858], [-2.518, 2.91, -3.858], [-6.291, 0.721, -3.857], [-7.553, 2.903, -3.851], [-3.777, 0.727, -2.313], [-5.036, 2.907, -2.313], [-1.259, 0.727, -2.313], [-2.518, 2.907, -2.313], [-6.294, 0.727, -2.313], [-7.553, 2.907, -2.313], [-2.518, 1.454, -1.799], [-3.777, 3.634, -1.799], [0.0, 1.454, -1.799], [-1.259, 3.634, -1.799], [-5.036, 1.454, -1.799], [-6.294, 3.634, -1.799], [-2.518, 1.454, -0.257], [-3.777, 3.634, -0.257], [0.0, 1.454, -0.257], [-1.259, 3.634, -0.257], [-5.036, 1.454, -0.257], [-6.294, 3.634, -0.257], [-1.259, 2.18, 0.257], [-2.518, 4.361, 0.257], [-6.294, 2.18, 0.257], [0.0, 4.361, 0.257], [-3.777, 2.18, 0.257], [-5.036, 4.361, 0.257], [-1.259, 2.18, 1.799], [-2.518, 4.361, 1.799], [-6.294, 2.18, 1.799], [0.0, 4.361, 1.799], [-3.777, 2.18, 1.799], [-5.036, 4.361, 1.799], [0.0, 2.907, 2.313], [-1.259, 0.727, 2.313], [-5.036, 2.907, 2.313], [-6.294, 0.727, 2.313], [-2.518, 2.907, 2.313], [-3.777, 0.727, 2.313], [-0.001, 2.907, 3.857], [-1.26, 0.73, 3.857], [-5.035, 2.912, 3.857], [-6.29, 0.731, 3.856], [-2.51, 2.907, 3.857], [-3.773, 0.723, 3.856], [-2.518, 1.455, 4.372], [-3.77, 3.631, 4.368], [-1.256, 3.638, 4.373], [0.002, 1.453, 4.369], [-5.029, 1.458, 4.365], [-6.296, 3.636, 4.368], [-2.516, 1.455, 5.915], [-5.035, 1.453, 5.908], [-3.778, 3.632, 5.913], [0.001, 1.456, 5.913], [-6.293, 3.635, 5.913], [-1.255, 3.639, 5.919], [-5.034, 0.003, 6.426], [-3.777, 2.178, 6.421], [-1.255, 2.184, 6.428], [-6.293, 2.181, 6.424], [-2.52, 0.003, 6.424], [0.006, 0.002, 6.426], [-3.78, 2.174, 7.966], [-1.258, 2.178, 7.978], [-6.298, 2.179, 7.974], [-2.52, 0.004, 7.976], [-5.038, -0.0, 7.977], [-0.002, -0.002, 7.978], [-2.525, 2.909, 8.455], [-5.033, 2.906, 8.46], [-1.258, 0.725, 8.484], [-3.779, 0.725, 8.478], [-6.296, 0.725, 8.485], [0.001, 2.905, 8.493], [-5.033, 2.91, 10.013], [-2.524, 2.902, 10.008], [-1.266, 0.721, 10.077], [-6.286, 0.723, 10.079], [-0.003, 2.897, 10.101], [-3.78, 0.731, 10.133], [-5.042, 1.473, 10.514], [-3.777, 3.625, 10.488], [-6.287, 3.624, 10.515], [-2.514, 1.459, 10.508], [-1.27, 3.626, 10.51], [0.002, 1.428, 10.538], [-5.252, 2.75, 12.548], [-2.254, 2.77, 12.487], [0.049, 0.631, 12.728], [-5.28, 0.588, 14.564], [-2.411, 0.605, 14.24], [-3.641, 2.791, 15.607], [-0.173, 0.387, 15.803], [-1.139, 2.601, 17.557], [-5.09, 0.619, 17.481], [0.039, 0.399, 18.877], [-3.707, 2.829, 18.521], [-2.524, 0.69, 19.813], [-6.143, 2.565, 19.809], [-0.076, 0.106, 21.748], [-3.688, 3.006, 21.631]]}}], "notes_on_the_results": {"notes": ["the search could add or remove atoms at the chemical potentials given, as if from a reservoir, and the interface energy includes what that gained; had the two crystals been their only source, with pure elements left over, the same cells would give 4.15 J/m², or less if those elements reacted in turn"]}, "run_times": ["structure search with the learned potential PET-MAD (140 atoms): 629 s on 16 vCPUs (AMD EPYC).", "r²SCAN relaxation in our DFT code (140 atoms): 304 s on 16 vCPUs (Intel Xeon).", "r²SCAN single point in our DFT code (140 atoms): 238 s on 16 vCPUs (Intel Xeon)."]}